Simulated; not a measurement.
{"formula": "Cs4Au2HBr", "space_group": "P2/m", "property": "band gap", "method": {"name": "HSE06, without phonons or spin–orbit coupling, but for the values that name the coupling", "program": "dft", "known_error": "In our tests on 150 semiconductors to which it gave 1 to 4 eV, HSE06 missed the measured gap by 0.3 eV on average, and was up to about 1 eV too narrow in ionic ones."}, "notes": ["The change that spin–orbit coupling makes to the gap is from HSE06 made self-consistent with it.", "In our tests on 16 gaps under 4 eV, HSE06 with the coupling was 0.2 eV narrower than measured on average, and it can be 1 eV narrower in an ionic crystal.", "Coordinates of k are in the reciprocal axes of the conventional cell."], "structure": {"cell": {"a": 8.559, "b": 4.926, "c": 8.663, "beta": 109.06}, "sites": [["Cs", "2m", 0.2298, 0, 0.731], ["Cs", "2n", 0.2368, 0.5, 0.26], ["Au", "1a", 0, 0, 0], ["Au", "1e", 0.5, 0.5, 0], ["H", "1f", 0, 0.5, 0.5], ["Br", "1g", 0.5, 0, 0.5]], "relaxed_in": "r²SCAN+rVV10", "starting_structure": "a calculated one from the Alexandria database"}, "values": {"band_gap_eV": 2.87, "gap_type": "indirect, but nearly direct", "valence_top_at": "zone-boundary point k = (0.5, 0.5, −0.5)", "conduction_bottom_at": "Γ", "least_direct_gap_eV": 2.89, "least_direct_gap_at": "zone-boundary point k = (0.5, 0.5, −0.5)", "band_gap_with_spin_orbit_eV": 2.82, "least_direct_gap_with_spin_orbit_eV": 2.84}, "ground_state": {"method": "r²SCAN+rVV10", "program": "dft", "energy_above_hull_meV_per_atom": 87, "band_gap_eV": 2.34, "band_gap_with_spin_orbit_eV": 2.29, "magnetic_order": "none"}, "run_times": {"this_property": ["HSE06 single point with band energies, 2 runs (8 atoms): 11 s (12 k-points, bands at 1 k-point) and 20 s (45 k-points, bands at 7 k-points) on 16 vCPUs (Intel Xeon).", "HSE06+SOC single point with band energies (8 atoms, 12 k-points, bands at 1 k-point): 36 s on 16 vCPUs (Intel Xeon).", "Together these used 18 vCPU-minutes."]}}